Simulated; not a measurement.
{"formula": "Ca8Pd5Pt", "space_group": "I-4", "property": "orbital make-up of the electronic states", "method": {"name": "r²SCAN, with Löwdin's projections of the states", "program": "our DFT code", "known_error": "In our tests on 61 crystals, our DFT code and VASP agreed within 0.05 eV on a centre and 1 point on a share nine times in ten, but another choice of orbitals often changes a share by 10 to 60% of itself, and typically moves a centre by 0.1 eV, or by 0.3 for an early metal's d and 0.7 for a metal's p."}, "notes": ["Our DFT code projects the states on free atoms' orbitals, made orthogonal by Löwdin's method, and our own script averages over energy, so counts and shares are approximate.", "A shell's centre is the mean energy of the middle 80% of its filled states, over all its element's atoms, and its marks are the means around their 10% and 90% points. Its count includes its share of the bonds, so a formally empty shell has one too.", "Energies are from the Fermi level, and states are counted down to −12 eV. A shell may have gaps between its marks, so its centre is a mean and needn't be a level. Weight in a distant band can pull a mark far out, and the centre too.", "Densities of states are of both spins, and are converged to about 5%, except beside narrow peaks and in dips. Those at the Fermi level are averaged over about 0.1 eV, so beside a steep edge they take in its tail.", "The empty d shell of Ca is projected on for the shares, and not for the counts.", "The d shell of Ca is wide enough to take in part of the neighbours' states, so its weight at the Fermi level can be too high.", "These states are calculated without spin–orbit coupling, which would split Pt 5d."], "caution": "Some of these results are doubtful; see the notes after them.", "values": {"filled_shells": {"Pd 4d": {"electrons_per_atom": 9.7, "centre_eV": -2.81, "lower_mark_eV": -3.2, "upper_mark_eV": -2.3}, "Pt 5d": {"electrons_per_atom": 9.6, "centre_eV": -2.93, "lower_mark_eV": -3.3, "upper_mark_eV": -2.3}}, "states_at_the_fermi_level_per_eV_per_atom": 0.31, "mean_states_per_eV_per_atom_in_ranges_from_the_fermi_level": {"−1.5 to 0 eV": 0.28, "−0.3 to 0 eV": 0.29, "0 to 0.3 eV": 0.37, "0 to 1.5 eV": 0.56}, "shares_at_the_fermi_level_percent": {"Ca 3d": 46, "Pd 4d": 6, "Pt 5d": 2, "the rest": 47}, "states_at_the_fermi_level_per_eV_per_atom_of_its_element": {"Ca 3d": 0.25, "Pd 4d": 0.051, "Pt 5d": 0.07}}, "structure": {"cell": {"a": 8.818, "c": 8.789}, "sites": [["Ca", "8g", 0.0647, 0.3185, 0.9485], ["Ca", "8g", 0.0684, 0.1843, 0.3106], ["Pd", "2a", 0, 0, 0], ["Pd", "8g", 0.1217, 0.2505, 0.6308], ["Pt", "2c", 0, 0.5, 0.25]], "relaxed_in": "r²SCAN", "starting_structure": "a calculated one from the Alexandria database"}, "ground_state": {"method": "r²SCAN", "program": "our DFT code", "energy_above_hull_meV_per_atom": 59, "magnetic_order": "none"}, "notes_on_the_results": {"notes": ["Within 1.5 eV of the Fermi level the density of states, per eV and atom and averaged over about 0.1 eV, is highest (0.86) at +1.45 eV. Within 1.5 eV of the Fermi level it is lowest (0.016) at −1.00 eV.", "The rest of the states lies in shells that aren't named, such as most elements' outer s, or in no orbital, as between the atoms. At the Fermi level it is so large that the named shells are a poor description. Most metals' empty p shells aren't projected on, so their neighbours' counts and shares take in part of that weight."]}, "run_times": {"this_property": ["Our DFT code, r²SCAN single point with density of states, 2 runs (14 atoms, 6×6×6 k-mesh, 11×11×11 k-mesh for the density of states): 2.5 to 2.6 min each on 16 vCPUs (Intel Xeon).", "Of these, the runs added for the analysis of the shells (methods run: r²SCAN) used 42 vCPU-minutes.", "Of these, the runs added for the analysis of the Fermi level (methods run: r²SCAN) used 39 vCPU-minutes.", "A calculation may also rest on runs that weren't added for it."]}}